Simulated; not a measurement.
{"formula": "Ge", "space_group": "Fd-3m", "property": "a dopant's or impurity's charge states, levels and formation energy", "of": {"defect": "interstitial Li"}, "series": ["Guests between the atoms in Ge (Fd-3m)", "Li between the atoms in different crystals"], "results": {"r²SCAN": {"method": {"name": "r²SCAN supercell at one k-point, searched from several starting structures in PBEsol, corrected for its size, and set against HSE06's band edges, with the energies of the states that are stable or nearly so from a larger supercell of 128 atoms at four k-points", "program": "VASP 6.6.1 for the supercells and the alignment of the band edges, and our DFT code for the host's permittivities, gap in HSE06 and competing phases, with our own scripts for the search, the relaxations and the size correction", "known_error": "As it's run here, against 10 measured levels of interstitials (all in Si or Ge), this method was 0.08 eV off on average, or 7% of the gap (18% at worst), where guessing mid-gap is 27% off. Any that it didn't find in the gap (2) count as at its edge. That passed our mark. For impurities of all sorts it missed our pass mark in Ge, since it lacked over a fifth of the levels and it often mistook the change from one guest to another: 29 levels were 24% of the gap off on average, and mostly too high. The tests of the method as it's run here weren't blind: the calculation, and our rules for which values count, were refined after results on those cases had been seen, though nothing was fitted to them. Formation energies were checked only for 8 interstitial 3d metals in Si, and were 0.43 eV (16%) from measured ones on average, and mostly too low.", "formation_energies": "They are VASP's, all lowered by 0.02 eV, which is our DFT code's difference from it on single points at a charge of +1, each with its own elements. That is because VASP's PAW files here are lighter."}, "values": {"host_band_gap_in_HSE06_eV": 0.76, "stable_charges": [1, 0], "transition_levels": [{"charges": "+1/0", "rests_on": "a hydrogen-like model with r²SCAN's band mass", "above_valence_band_eV": 0.76, "below_conduction_band_eV": 0.0, "kind": "shallow donor"}], "formation_energy_with_fermi_level_at_valence_band_top_eV": {"+1": 0.25, "0": 1.01}, "formation_energy_with_fermi_level_in_mid_gap_eV": 0.63, "growth_for_these_energies": {"favours_the_defect": "most", "chemical_potentials_from_elements_at_0_K_eV": {"Li": -0.6}, "in_equilibrium_with": ["solid LiGe from the Materials Project"]}}, "bader_charges": {"method": "Bader's partition of r²SCAN's density in our DFT code, on VASP's structures and spins, in units of e. They are usually much smaller than formal charges.", "by_the_cell's_charge": {"+1": {"guest": 0.87, "nearest_neighbours": [{"element": "Ge", "count": 10, "mean_charge": -0.09, "in_the_perfect_crystal": 0.0}]}}}, "second_code": {"method": "Our DFT code repeated the stable states in r²SCAN as single points on VASP's structures and spins, with its own PAW files and its own energies of the elements. It then searched each for a lower electronic state, with the spin free and the atoms held. The structures, the band edges, any change in a larger supercell and any hydrogen-like estimate are taken from the first calculation, so those aren't checked.", "formation_energy_from_the_elements_in_mid_gap": {"VASP_eV": 0.04, "dft_eV": 0.02}, "search_by_charge": {"+1": "It found no state more than 0.05 eV lower."}}}, "HSE06": {"method": {"name": "HSE06 supercell at one k-point, with the atoms relaxed from where r²SCAN left them after a search in PBEsol, and corrected for its size, with r²SCAN's changes of energy in a larger supercell of 128 atoms at four k-points", "program": "Our DFT code, after the semilocal runs in VASP 6.6.1, with our own scripts for the search, the relaxations and the size correction", "known_error": "As it's run here, against 9 measured levels of interstitials (all in Si or Ge), this method was 0.13 eV off on average, or 12% of the gap (28% at worst), where guessing mid-gap is 26% off. Any that it didn't find in the gap (2) count as at its edge. That missed our pass mark, since it lacked over a fifth of the levels. It gave no value for 1 more. For impurities of all sorts it missed our pass mark in Ge, since it lacked over a fifth of the levels and it often mistook the change from one guest to another: 30 levels were 24% of the gap off on average, and mostly too high. The tests of the method as it's run here weren't blind: the calculation, and our rules for which values count, were refined after results on those cases had been seen, though nothing was fitted to them."}, "values": {"host_band_gap_eV": 0.76, "stable_charges": [1, 0], "transition_levels": [{"charges": "+1/0", "rests_on": "a hydrogen-like model with r²SCAN's band mass", "above_valence_band_eV": 0.76, "below_conduction_band_eV": 0.0, "kind": "shallow donor"}]}}, "DD-RSH-CAM": {"method": {"name": "DD-RSH-CAM supercell at one k-point, with the atoms relaxed from where r²SCAN left them after a search in PBEsol, and corrected for its size, with r²SCAN's changes of energy in a larger supercell of 128 atoms at four k-points", "program": "Our DFT code, after the semilocal runs in VASP 6.6.1, with our own scripts for the search, the relaxations and the size correction", "known_error": "As it's run here, against 9 measured levels of interstitials (all in Si or Ge), this method was 0.23 eV off on average, or 20% of the gap (54% at worst), and mostly too high, where guessing mid-gap is 26% off. Any that it didn't find in the gap (2) count as at its edge. That missed our pass mark, since it lacked over a fifth of the levels. It gave no value for 1 more. For impurities of all sorts it missed our pass mark in Ge, since it lacked over a fifth of the levels and it often mistook the change from one guest to another: 30 levels were 23% of the gap off on average, and mostly too high. The tests of the method as it's run here weren't blind: the calculation, and our rules for which values count, were refined after results on those cases had been seen, though nothing was fitted to them."}, "values": {"host_band_gap_eV": 0.71, "stable_charges": [1, 0], "transition_levels": [{"charges": "+1/0", "rests_on": "a hydrogen-like model with r²SCAN's band mass", "above_valence_band_eV": 0.71, "below_conduction_band_eV": 0.0, "kind": "shallow donor"}]}}}, "agreement": "The functionals r²SCAN, HSE06 and DD-RSH-CAM agree that this defect can turn positive (a donor level), and that it is stable at a charge of +1 and 0. A level counts here however deep it is, and needn't dope the crystal. The one level that can be compared is (+1/0): r²SCAN, HSE06 and DD-RSH-CAM make it shallow by the same hydrogen-like model, and differ by under 1% of the gap. These results aren't independent: the hybrids start from r²SCAN's structures and spins, or from each other's, and try no other charge, and r²SCAN takes HSE06's band edges.", "formation_energy_from_the_elements_in_mid_gap": {"about": "The guest comes from its element at 0 K, and any atom that it replaces returns to its own, so no compound limits their chemical potentials. The Fermi level is in the middle of HSE06's gap, and each method has its own lowest charge there. The elements have r²SCAN's structures and magnetic orders in each method, but for weak moments and moves worth under 0.05 eV, and any change that r²SCAN found in a larger supercell is added in each. Unless it's noted otherwise, the r²SCAN and rev-vdW-DF2 values are VASP's, shifted by our DFT code's difference from it on single points in r²SCAN. The HSE06 value comes from the same code and supercells as its levels, with no dispersion forces. The rev-vdW-DF2 value comes from single points in VASP on r²SCAN's structures and spins, at each charge within 0.5 eV of the lowest in r²SCAN. HSE06's and rev-vdW-DF2's formation energies haven't been checked against measurements.", "r²SCAN": {"program": "VASP, shifted towards our DFT code", "charge": 1, "energy_eV": 0.02}, "HSE06": {"program": "our DFT code", "charge": 1, "energy_eV": 0.03, "by_charge_with_fermi_level_at_valence_band_top_eV": {"+1": -0.35}}, "rev-vdW-DF2": {"program": "VASP, shifted towards our DFT code", "charge": 1, "energy_eV": 0.03}, "agreement": {"on_the_sign": "too near zero to tell", "spread_eV": 0.01}}, "explaining_quantities": {"about": "These are for the first supercell, and the charges that came out stable, except those whose energy is only an estimate. Each functional relaxes from the last one's structure, and stops once it's predicted to gain under 8 meV more (16 in r²SCAN, after its first step), so distances may be a few hundredths of an Å off its own minimum, or still the last one's. One k-point can split bonds that should be equal, by as much as 6% for a soft centre in a narrow gap, and so a splitting of that size doesn't show a real distortion. A guest's move off its site may be false too. Orbitals are Kohn–Sham ones at the supercell's one k-point, which misses the band edges, and count from that functional's own valence-band top with no correction for the cell's charge, so they aren't transition levels. The nearest atoms needn't all be bonded.", "host_band_edges_on_r²SCAN's_structure_with_the_mean_potentials_aligned": {"r²SCAN": {"valence_band_top_eV": 0.0, "conduction_band_bottom_eV": 0.39}, "HSE06": {"valence_band_top_eV": -0.14, "conduction_band_bottom_eV": 0.62}}, "host_static_permittivity_in_r²SCAN_principal_values": [17.6, 17.6, 17.6], "r²SCAN": {"moments_and_shares": "within VASP's atomic spheres", "by_charge": {"+1": {"no_atom_moved_in_this_functional": true, "nearest_atoms_Å": {"Ge": [2.52, 2.54, 2.55, 2.56, 2.85, 2.85, 2.85, 2.87, 2.87, 2.88]}, "largest_move_of_a_host_atom_Å": 0.09, "the_cell's_moment_μB": 0, "highest_filled_orbital": {"eV": -0.25, "percent_on_the_guest": 0}, "lowest_empty_orbital": {"eV": 1.0, "percent_on_the_guest": 1}}}}, "HSE06": {"moments_and_shares": "Hirshfeld's and Voronoi's, in our DFT code", "by_charge": {"+1": {"no_atom_moved_in_this_functional": true, "nearest_atoms_Å": {"Ge": [2.52, 2.54, 2.55, 2.56, 2.85, 2.85, 2.85, 2.87, 2.87, 2.88]}, "largest_move_of_a_host_atom_Å": 0.09, "the_cell's_moment_μB": 0, "highest_filled_orbital": {"eV": -0.33, "percent_on_the_guest": 0}, "lowest_empty_orbital": {"eV": 1.38, "percent_on_the_guest": 2}}}}, "DD-RSH-CAM": {"moments_and_shares": "Hirshfeld's and Voronoi's, in our DFT code", "by_charge": {"+1": {"no_atom_moved_in_this_functional": true, "nearest_atoms_Å": {"Ge": [2.52, 2.54, 2.55, 2.56, 2.85, 2.85, 2.85, 2.87, 2.87, 2.88]}, "largest_move_of_a_host_atom_Å": 0.09, "the_cell's_moment_μB": 0, "highest_filled_orbital": {"eV": -0.29, "percent_on_the_guest": 0}, "lowest_empty_orbital": {"eV": 1.25, "percent_on_the_guest": 2}}}}}, "structure": {"host": {"relaxed_in": "r²SCAN", "relaxed_by": "our DFT code", "origin_choice": 2, "cell": {"a": 5.676}, "sites": [["Ge", "8a", 0.125, 0.125, 0.125]], "starting_structure": "a measured one from the Crystallography Open Database"}, "defect_in_r²SCAN": {"supercell_vectors_Å": [[8.515, -8.515, 0.0], [8.515, 0.0, 8.515], [0.0, -8.515, 8.515]], "the_16_nearest_atoms_from_the_guest_by_charge_Å": {"+1": [["Ge", -1.45, 1.46, 1.46], ["Ge", 1.47, -1.47, 1.45], ["Ge", -1.46, -1.48, -1.48], ["Ge", 1.48, 1.46, -1.48], ["Ge", -2.84, -0.01, -0.02], ["Ge", 0.02, 2.85, -0.02], ["Ge", 0.01, -0.01, 2.85], ["Ge", 0.01, -2.87, -0.02], ["Ge", 2.87, -0.01, -0.02], ["Ge", 0.01, -0.01, -2.88], ["Ge", -4.25, 1.42, -1.43], ["Ge", -4.25, -1.44, 1.42], ["Ge", -1.41, 4.25, -1.44], ["Ge", -1.42, -1.44, 4.25], ["Ge", 1.44, 4.25, 1.41], ["Ge", 1.44, 1.42, 4.25]]}}}, "notes": {"on all the methods": ["Charges from +1 to −1 were calculated, in a supercell of 54 atoms whose images lie 12.0 Å apart. There, at one mean-value k-point, away from Γ, VASP relaxed nine defect structures with PBEsol, and then, with r²SCAN, the best at each charge that the defect held. A relaxation stops, often at its first step in the second functional, once it is predicted to gain under 4 meV more in the first or 8 meV in the second (16 after its first step), and that gain is counted. One that runs out of steps may have up to 50 meV left. The size correction (after Kumagai and Oba) uses a static permittivity of 17.6. Across a direct gap of only 0.35 eV that permittivity may be too large, and so the correction too small. Of the structures in PBEsol, 4 began from random places, at a charge of +1. Where PBEsol left other forms near the best there, the lowest few were relaxed in r²SCAN too. That stage found no clearly lower state that is counted.", "At a charge of +1, it has 10 Ge at 2.52 to 2.88 Å.", "Only its likeliest places and some random ones were calculated, so a lower one may have been missed.", "A guest that takes a host atom's site, and leaves that atom between the others, can count as this defect too, but the search often misses such forms. The values aren't compared with those of the two as separate defects, which may cost less.", "With so narrow a gap in r²SCAN the bands are far from parabolic, so the band mass is rough, and so is a shallow level's depth.", "Only the nearest neighbours are listed, so longer bonds may be left out.", "Every value leaves out spin–orbit coupling, which in r²SCAN narrows the host's gap by 0.09 eV (26%).", "The host was relaxed with its symmetry kept. On a coarser k-mesh that both codes took, VASP's gap with the supercell's PAW files differs from our DFT code's in HSE06 by −0.033 eV (−4.3%), and in DD-RSH-CAM by −0.028 eV (−4.0%).", "DD-RSH-CAM's share of exact exchange comes from the electronic permittivity in r²SCAN, and wasn't made self-consistent. Fitted to the screening in the random-phase approximation on r²SCAN's bands, its inverse range is 1.20 Å⁻¹.", "On r²SCAN's lattice Ge's conduction-band bottom lies at Γ in r²SCAN, and in HSE06 the valleys at Γ and L are level to within 0.01 eV. A shallow donor's estimate takes the mass at Γ, which is much lighter, so it is too shallow.", "The search can still miss a lower structure. In 91 settled defects of a random sample, twelve further random starting structures at each charge that they held lowered the least energy at some Fermi level by over 0.1 eV in 11, in r²SCAN's first supercell. The median of those falls was 0.4 eV (17% of the gap), and the largest 1.9 eV. Counting unstable charges too, 27 of 424 states fell by over 0.1 eV. This record's values include no such further random structures.", "To scale any error here, 0.1 eV is 13% of this crystal's gap in HSE06. The tests and other runs of ours that the methods' notes cite mostly used earlier builds of the programs."], "on r²SCAN": ["Aligned by the mean electrostatic potential, HSE06's valence-band top lies 0.14 eV below r²SCAN's, and its conduction-band bottom 0.23 eV above r²SCAN's, whose gap is 0.39 eV with the supercell's settings. Unless it is said below, a deep level stays put while those edges move, so its depth changes by that edge's shift.", "With r²SCAN, VASP also relaxed the states that are stable or nearly so in a larger supercell, of 128 atoms whose images lie 16.1 Å apart, and corrected them likewise. That changed their energies by −0.01 eV at +1. In that cell they and the perfect crystal were last relaxed with four k-points in place of one, which by itself changed their energies by up to 0.01 eV. The results include those changes, while the structures are the first cell's. Any other charge takes the change of the nearest one that was repeated. Counting from the valence-band top, the first cell alone gave (+1/0) shallow, under 0.01 eV from the conduction-band bottom by a hydrogen-like model.", "The level (+1/0) is shallow: no deeper state of its electron was found by a search that began in PBEsol, and a hydrogen-like model with a calculated band mass of 0.047 free-electron masses binds it by under 0.01 eV.", "From its element at 0 K, whatever else that would form, it costs 0.61 eV less.", "The chemical potentials rest on energies at 0 K in r²SCAN, by our DFT code, of the elements, the host and any competing phases, each relaxed within its symmetry and searched for lower magnetic states in small cells. Those phases were picked from lists of known and predicted crystals by earlier calculations and learned potentials' estimates, so one may have been missed. Unmeasured cells that seem to be only the host with a little of the guest weren't counted."], "on HSE06": ["Our DFT code then relaxed the perfect cell and two of the defect's structures in HSE06, on the same lattice. The perfect cell's atoms hardly moved. The valence-band top is the perfect cell's highest level, moved by HSE06's step from its k-point to the true top, and the gap of 0.8 eV is HSE06's by our DFT code.", "At each structure's end our DFT code searched for a lower electronic state, with the net spin free. The atoms were held in that search, so it can miss a state that is lower only once they have moved. For the states that count it found none more than 0.03 eV lower.", "With r²SCAN, VASP also relaxed the states that are stable or nearly so in a larger supercell, of 128 atoms whose images lie 16.1 Å apart, and corrected them likewise. That changed their energies by −0.01 eV at +1. In that cell they and the perfect crystal were last relaxed with four k-points in place of one, which by itself changed their energies by up to 0.01 eV. HSE06 wasn't run in that cell, and its energies at those charges are given the same changes. Any other charge takes the change of the nearest one that was repeated.", "As the Fermi level rises through the gap, the defect's charge goes from +1 to 0. (+1/0) is shallow: no deeper state of its electron was found, and a hydrogen-like model with a calculated band mass of 0.047 free-electron masses binds it by under 0.01 eV. No negative state was found to be stable in the gap.", "Counting from the valence-band top, the study from r²SCAN's energies, in the same gap, has (+1/0) shallow, under 0.01 eV from the conduction-band bottom by a hydrogen-like model.", "The defect's own relaxation in HSE06 gained 0.00 eV at +1 and 0.01 eV at 0.", "A shallow level's depth isn't the hybrid's own, since the model takes the mass and permittivity that the study in r²SCAN used."], "on DD-RSH-CAM": ["Our DFT code then relaxed the perfect cell and two of the defect's structures in DD-RSH-CAM, on the same lattice. The perfect cell's atoms hardly moved. The valence-band top is the perfect cell's highest level, moved by DD-RSH-CAM's step from its k-point to the true top, and the gap of 0.7 eV is DD-RSH-CAM's by our DFT code. DD-RSH-CAM's share of exact exchange falls from 100% at short range to 6% at long range, which is the inverse of the crystal's electronic permittivity, and is half way between at 0.4 Å.", "At each structure's end our DFT code searched for a lower electronic state, with the net spin free. The atoms were held in that search, so it can miss a state that is lower only once they have moved. For the states that count it found none more than 0.03 eV lower.", "With r²SCAN, VASP also relaxed the states that are stable or nearly so in a larger supercell, of 128 atoms whose images lie 16.1 Å apart, and corrected them likewise. That changed their energies by −0.01 eV at +1. In that cell they and the perfect crystal were last relaxed with four k-points in place of one, which by itself changed their energies by up to 0.01 eV. DD-RSH-CAM wasn't run in that cell, and its energies at those charges are given the same changes. Any other charge takes the change of the nearest one that was repeated.", "As the Fermi level rises through the gap, the defect's charge goes from +1 to 0. (+1/0) is shallow: no deeper state of its electron was found, and a hydrogen-like model with a calculated band mass of 0.047 free-electron masses binds it by under 0.01 eV. No negative state was found to be stable in the gap.", "Counting from the valence-band top, the study from r²SCAN's energies, in HSE06's gap of 0.8 eV, has (+1/0) shallow, under 0.01 eV from the conduction-band bottom by a hydrogen-like model.", "In DD-RSH-CAM some of the charge is in a band at a charge of 0, so that state is left out.", "The defect's own relaxation in DD-RSH-CAM gained 0.00 eV at +1.", "These further numbers aren't settled. A state at a charge of 0 isn't counted, since some of the charge is in a band. If it is counted, then by DD-RSH-CAM's own states, at +1 and 0, (+1/0) lies 0.32 eV inside the conduction band. The energy of so spread an electron depends on the cell. At its one k-point, the perfect crystal's lowest empty level lies 0.61 eV above the conduction-band bottom, and the electron gains up to 0.10 eV by exchange with itself.", "A shallow level's depth isn't the hybrid's own, since the model takes the mass and permittivity that the study in r²SCAN used."]}, "run_times": ["HSE06 single point, with a search for lower states, in our DFT code (54 atoms): 10 s on one H200.", "HSE06 relaxation, with a search for lower states, in our DFT code (54 atoms): 12 s on one H200.", "HSE06 band edges of the host in our DFT code (2 atoms): 6 s on 16 vCPUs (AMD EPYC).", "HSE06 relaxation, with a search for lower states, in our DFT code, 2 runs (55 atoms): 271 to 575 s each on 8 vCPUs (AMD EPYC).", "DD-RSH-CAM single point, with a search for lower states, in our DFT code (54 atoms): 21 s on one H200.", "DD-RSH-CAM relaxation, with a search for lower states, in our DFT code (54 atoms): 12 s on one H200.", "DD-RSH-CAM band edges of the host in our DFT code (2 atoms): 5 s on 16 vCPUs (AMD EPYC).", "DD-RSH-CAM relaxation, with a search for lower states, in our DFT code, 2 runs (55 atoms): 289 to 520 s each on 8 vCPUs (Intel Xeon).", "HSE06 single point of a reference in our DFT code (1 atoms): 7 s on 8 vCPUs (AMD EPYC).", "r²SCAN single point, with a search for lower states, in our DFT code, 2 runs (54 to 55 atoms): 26 to 54 s each on 8 vCPUs (AMD EPYC).", "r²SCAN single point of a reference in our DFT code (1 atoms): 4 s on 8 vCPUs (AMD EPYC)."]}